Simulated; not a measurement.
{"formula": "TlCuPuBr5", "space_group": "C2/c", "property": "orbital make-up of the electronic states", "method": {"name": "r²SCAN+U (U = 1 eV on Pu), with Löwdin's projections of the states", "program": "dft", "known_error": "We haven't tested it with a U on an f shell, and without a U another choice of orbitals often changes a share by 10 to 60% of itself, and typically moves a centre by 0.1 eV, or by 0.3 for an early metal's d and 0.7 for a metal's p."}, "notes": ["The DFT code projects the states on free atoms' orbitals, made orthogonal by Löwdin's method, and our own script averages over energy, so counts and shares are approximate.", "A shell's centre is the mean energy of the middle 80% of its filled states, over all its element's atoms, and its marks are the means around their 10% and 90% points. Its count includes its share of the bonds, so a formally empty shell has one too.", "Energies are from the valence-band top, and states are counted down to −12 eV, or −17 for Tl 6s, Tl 6p, Pu 6d and Br 4p. A shell may have gaps between its marks, so its centre is a mean and needn't be a level. Weight in a distant band can pull a mark far out, and the centre too.", "The U lowers the filled states of the shell that it acts on and raises the empty ones, so these figures depend on its size.", "In reality the 5f states of Pu are much changed by spin–orbit coupling and by correlation, which are left out, so their figures are only a rough guide.", "The shares of the highest filled and the lowest empty state are means over any states that are degenerate with them. Those within 0.3 eV can differ, since a flatter band nearby can outweigh that state.", "The rest of the states lies in shells that aren't named, such as most elements' outer s, or in no orbital, as between the atoms. Most metals' empty p shells aren't projected on, so their neighbours' counts and shares take in part of that weight.", "The d shell of Pu is wide enough to take in part of the neighbours' states, so its weight in the filled states can be too high.", "These states are calculated without spin–orbit coupling, which would split Br 4p and Tl 6p.", "The remaining notes are on the crystal's structure and ground state.", "r²SCAN binds monovalent Cu in halides too weakly against divalent Cu and the metal, by 0.3 to 0.5 eV for each Cu atom in our tests against measurement. So it makes the real CuCl, CuBr and CuI unstable, and halides with less Cu too stable.", "r²SCAN+U can choose the wrong magnetic order, or give one to a crystal that really has none."], "caution": "The crystal's structure or ground state is in some doubt; see the notes after the results.", "values": {"filled_shells": {"Tl 6s": {"electrons_per_atom": 2.0, "centre_eV": -4.64, "lower_mark_eV": -5.6, "upper_mark_eV": -2.0}, "Tl 6p": {"electrons_per_atom": 0.7, "centre_eV": null, "lower_mark_eV": null, "upper_mark_eV": -2.0}, "Cu 3d": {"electrons_per_atom": 9.9, "centre_eV": -0.46, "lower_mark_eV": -2.5, "upper_mark_eV": -0.1}, "Pu 6d": {"electrons_per_atom": 1.8, "centre_eV": null, "lower_mark_eV": null, "upper_mark_eV": -1.9}, "Pu 5f": {"electrons_per_atom": 5.3, "centre_eV": -1.39, "lower_mark_eV": -2.8, "upper_mark_eV": -0.9}, "Br 4p": {"electrons_per_atom": 5.4, "centre_eV": -3.09, "lower_mark_eV": -4.4, "upper_mark_eV": -1.8}}, "shares_within_0.3_eV_of_the_valence_band_top_percent": {"Cu 3d": 79, "Br 4p": 16, "Pu 5f": 2, "Pu 6d": 1, "the rest": 2}, "shares_within_0.3_eV_of_the_conduction_band_bottom_percent": {"Pu 5f": 90, "Br 4p": 7, "Cu 3d": 1, "the rest": 1}, "shares_of_the_highest_filled_state_percent": {"Cu 3d": 70, "Br 4p": 19, "Pu 5f": 8, "the rest": 2}, "shares_of_the_lowest_empty_state_percent": {"Pu 5f": 93, "Br 4p": 4, "Cu 3d": 1, "the rest": 2}, "other_spins_edge_below_the_valence_band_top_eV": 0.05, "other_spins_edge_above_the_conduction_band_bottom_eV": 1.71, "top_and_bottom_have_opposite_spins": false}, "structure": {"cell": {"a": 9.245, "b": 12.345, "c": 10.506, "beta": 112.93}, "sites": [["Tl", "4e", 0, 0.3688, 0.25], ["Cu", "4e", 0, 0.6912, 0.25], ["Pu", "4a", 0, 0, 0], ["Br", "4e", 0, 0.0978, 0.25], ["Br", "8f", 0.1262, 0.2049, 0.6253], ["Br", "8f", 0.1845, 0.4225, 0.9384]], "relaxed_in": "r²SCAN+U (U = 1 eV on Pu)", "starting_structure": "a calculated one from the Alexandria database"}, "ground_state": {"method": "r²SCAN+U", "program": "dft", "energy_above_hull_meV_per_atom": 52, "magnetic_order": "ferromagnetic", "kind_of_order_is_decided_in_this_method": false}, "notes_on_the_results": {"notes": ["Part of Tl 6p lies far down, among the s bands, which pull its lower mark down to −15.2 eV, and can pull its centre too, which comes out at −4.96 eV, so neither is given as a value.", "Part of Pu 6d lies far down, among the s bands, which pull its lower mark down to −15.3 eV, and can pull its centre too, which comes out at −5.61 eV, so neither is given as a value.", "The remaining notes are on the crystal's structure and ground state.", "The ground state's moments on plutonium are the spins alone, without the orbital moments that spin–orbit coupling brings. The real moments on plutonium, and their order, may be quite different, or they may vanish.", "The magnetic order is undecided, since the lowest states are too close to rank with confidence.", "The electrons with a U may settle in several states, and this is the lowest that a search found in this cell."]}, "run_times": {"this_property": ["r²SCAN+U single point with density of states (16 atoms, 48 k-points, 384-point k-mesh for the density of states, spin-polarised): 2.9 min on 16 vCPUs (Intel Xeon)."]}}